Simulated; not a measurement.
{"formula": "K3OCl", "space_group": "Pnma", "property": "electric field gradients and quadrupole couplings", "method": {"name": "r²SCAN+rVV10", "program": "dft", "known_error": "In our tests on 74 crystals, 83 quadrupole couplings of various elements lay typically 10% from the measured ones, and within 25% four times in five, though small ones can be far off."}, "notes": ["The gradients are for atoms at rest. Vzz is the tensor's principal value of largest size. A coupling is the size of eQVzz/h, for the isotope's tabulated quadrupole moment Q (Stone, IAEA, INDC(NDS)-0833, 2021). A site's number counts its element's sites in the structure's order.", "The remaining notes are on the crystal's structure and ground state.", "The gap in r²SCAN+rVV10 is typically 20 to 30% too narrow, by our tests."], "caution": "Some of these results are doubtful; see the notes after them.", "values": {"sites": {"K1": {"Vzz_1e21_V_per_m2": -8.27, "asymmetry": 0.17, "isotope": "39K", "quadrupole_coupling_size_MHz": 12.1, "highest_NQR_line_MHz": 6.06}, "K2": {"Vzz_1e21_V_per_m2": -8.06, "asymmetry": 0.12, "isotope": "39K", "quadrupole_coupling_size_MHz": 11.8, "highest_NQR_line_MHz": 5.89}, "O": {"Vzz_1e21_V_per_m2": -0.73, "asymmetry": 0.92, "isotope": "17O", "quadrupole_coupling_size_MHz": 0.451, "highest_NQR_line_MHz": 0.121}, "Cl": {"Vzz_1e21_V_per_m2": -0.33, "asymmetry": 0.09, "Vzz_axis": "at 44° to its shortest bond (to K)", "isotope": "35Cl", "quadrupole_coupling_size_MHz": 0.652, "highest_NQR_line_MHz": 0.327}}}, "structure": {"cell": {"a": 7.265, "b": 10.146, "c": 7.09}, "sites": [["K", "4c", 0.022, 0.25, 0.0721], ["K", "8d", 0.2082, 0.0383, 0.7069], ["O", "4a", 0, 0, 0], ["Cl", "4c", 0.4532, 0.25, 0.9876]], "relaxed_in": "r²SCAN+rVV10", "starting_structure": "a calculated one from the Materials Project"}, "ground_state": {"method": "r²SCAN+rVV10", "program": "dft", "energy_above_hull_meV_per_atom": 23, "magnetic_order": "none"}, "notes_on_the_results": {"notes": ["Among the atoms of Cl, Vzz lies along 2 different directions.", "By Löwdin's projections, Cl's p orbital along the axis of Vzz holds 1.93 electrons, and the two across it 1.93 each on average. These counts move charge from anions to cations, so they compare only between sites with like neighbours, and to about 0.03 electron. In our tests an imbalance of under 0.2 electron followed the gradient poorly.", "Where the asymmetry is near 1, Vzz's sign and axis say little.", "The remaining notes are on the crystal's structure and ground state.", "Only estimates put some other structures of this formula higher, so one may still be lower. They rest on stored DFT results in the DFT code's r²SCAN, shifted by a fit to the scale of the DFT code's r²SCAN+rVV10. Only the shift depends on structures that a learned potential relaxed."]}, "run_times": {"this_property": ["r²SCAN+rVV10 single point with electric field gradients (20 atoms, 72 k-points): 12 s on 16 vCPUs (AMD EPYC).", "r²SCAN+rVV10 single point (20 atoms, 72 k-points): 16 s on 16 vCPUs (AMD EPYC).", "Together these used 7.5 vCPU-minutes."]}}